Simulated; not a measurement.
{"material": "amorphous SiO₂/largely crystalline HfO₂ with an oxide layer of 50% Sn and 50% Te", "family": "dipole layers between amorphous silica and largely crystalline hafnia", "design": {"dopant": "Sn", "codopant": "Te", "share": 50}, "added_cations_1e14_per_cm2": {"Sn": 3.63, "Te": 3.63}, "method": "Learned potentials made this structure. NEP89 quenched the two films, and PET-MAD relaxed them, and then, with every mass set to 25 u, melted the middle of the stack at 5000 K, held it at 3200 K for 4.5 ps, cooled it to 1400 K in 9 ps and then to 100 K, and relaxed it. r²SCAN at 500 eV (PAW, Γ point, dipole correction) then relaxed it for up to 12 steps, towards 0.12 eV/Å. Atoms tagged 0 stayed where the potentials put them, and those tagged 2 moved as one body. The undoped stacks' and crystalline oxides' values were calculated beforehand in the DFT code, with the same PAW files. A threshold shift is the vacuum step of a blank, which is the same stack with a layer of HfO₂, less this stack's.", "check_against_measurements": "This method missed its check: for six elements, differences between mean shifts were 0.32 V off, where 0.25 was allowed and predicting no change gives 0.44. That supports a large change's direction, and not its size. The other quantities are unchecked. No measured shift was compared for Sn. No measured shift was compared for Te.", "limits": "There is no silicon channel, gate metal or fixed charge, and the layer was put at the interface by hand. The potentials have no explicit long-range electrostatics. PET-MAD's energies favour large dipoles more than r²SCAN's do, so it probably exaggerates differences between layers. The slab's free faces can set its gap. The melt's height is fixed by an assumed volume for each oxide, which the added thickness mostly repeats.", "note": "This is one small glass. Its step scatters from glass to glass by 0.6 to 1.2 V, depending on the layer, so only the mean of many is a prediction. A state's shares are as the DFT code divides it among the atoms, and another division would give other shares.", "zero_of_the_shifts": "The blank only adds HfO₂ to HfO₂, which should shift nothing, yet its vacuum step lies 0.26 ± 0.05 V from that of the stack with no layer, for an unknown cause. So the zero of these shifts is unsure by about that much, and those from the blank were mostly more negative than the measured ones.", "threshold_shift_of_all_cells_V": {"mean": -0.39, "standard_error": 0.078, "cells": 126, "mean_from_the_stack_with_no_layer": -0.134}, "r2SCAN": {"vacuum_step_hafnia_less_silica_eV": -1.359, "slab_gap_eV": 3.475, "highest_filled_state_shares": {"O": 0.73, "Si": 0.02, "Hf": 0.0, "Te": 0.24, "Sn": 0.01}, "lowest_empty_state_shares": {"O": 0.49, "Si": 0.01, "Hf": 0.09, "Te": 0.25, "Sn": 0.16}, "threshold_shift_V": -0.058, "largest_force_left_eV_per_angstrom": 0.089, "dopants": {"Sn": {"effective_coordination_number": 4.75, "oxygen_bond_angstrom": 2.015, "share_of_its_oxygens_on_Si": 0.44, "share_of_its_oxygens_on_Hf": 0.28}, "Te": {"effective_coordination_number": 3.21, "oxygen_bond_angstrom": 1.902, "share_of_its_oxygens_on_Si": 0.31, "share_of_its_oxygens_on_Hf": 0.38}}, "Si_O_Si_bridges": 42, "oxygens_on_one_Si": 12, "O_O_bonds": 0}, "structure_from_the_learned_potentials": {"cell_angstrom": [10.5, 10.5, 30.0], "elements": "O O O O O O Si O O O O O Si Si O O Si O O Si O O Si Si O O O Si O Si Si O O O O O Si O O O Si O O Si Si Si O Si Si Si Si Si O O Si Si O O O O O Si O O Si O O O O O O O Hf O Hf Hf O Hf Hf Hf O Hf O O O O O O O Hf Hf O Hf Hf O O O O Hf O O O Hf O O O O Hf O O O O O Hf O O O Hf Hf Hf O Hf O O O Hf Hf O O O O O O O O O O Hf Hf O O O Hf O Te O O Sn O Sn O Te O Te O O Sn O Te O O O O O O O O Sn", "tags": "110111010000111101000011111101010110011010100010111110011111100110000001211121212222122121212111212211212112111221112111122221221122122221211122111111111111111111111111", "positions_angstrom": [[8.992, 2.005, 11.733], [3.772, 6.984, 14.1], [5.738, 10.232, 6.422], [4.225, 5.132, 10.562], [2.604, 4.508, 13.614], [4.227, 0.566, 10.969], [6.43, 6.566, 7.651], [8.404, 4.783, 13.86], [1.25, 0.537, 7.536], [0.655, 1.933, 5.415], [3.642, 8.702, 6.861], [6.142, 5.999, 9.172], [7.344, 5.146, 12.682], [4.907, 6.504, 10.15], [10.04, 1.342, 9.194], [4.913, 0.967, 13.664], [0.728, 7.141, 8.052], [2.071, 1.472, 9.711], [9.621, 7.134, 5.505], [8.644, 1.46, 8.39], [10.139, 5.967, 7.809], [3.02, 0.403, 5.743], [3.796, 3.642, 10.795], [7.312, 8.828, 14.41], [7.725, 6.441, 11.78], [6.601, 1.367, 11.661], [10.086, 7.317, 11.774], [1.667, 4.609, 12.318], [0.461, 9.756, 5.31], [5.094, 6.984, 13.195], [0.999, 1.764, 8.572], [4.208, 2.753, 9.493], [2.16, 6.698, 7.399], [0.996, 7.358, 9.59], [7.195, 3.962, 11.579], [4.944, 6.432, 6.936], [1.363, 0.512, 5.919], [7.717, 2.398, 9.404], [5.924, 8.278, 13.796], [7.773, 0.113, 8.164], [3.667, 1.217, 9.593], [8.379, 9.39, 5.993], [7.632, 10.378, 14.106], [7.14, 9.61, 7.05], [4.124, 10.233, 6.8], [3.674, 7.267, 7.571], [9.258, 1.121, 17.066], [10.28, 2.947, 6.4], [1.059, 7.402, 11.172], [8.612, 7.722, 12.155], [1.346, 9.581, 12.968], [7.631, 2.521, 11.021], [0.142, 4.214, 12.699], [0.056, 8.493, 7.456], [9.87, 8.713, 6.003], [5.014, 1.414, 12.124], [10.002, 3.177, 15.177], [1.681, 8.832, 11.571], [4.558, 2.959, 12.05], [2.208, 3.657, 11.124], [0.282, 5.748, 14.837], [9.252, 5.818, 6.453], [8.962, 2.128, 6.938], [5.037, 7.279, 11.574], [9.999, 4.47, 14.185], [9.746, 4.379, 5.809], [3.961, 7.389, 9.166], [6.796, 8.162, 7.714], [7.65, 5.815, 6.858], [4.055, 0.388, 8.294], [0.745, 3.134, 7.716], [10.491, 10.439, 13.029], [5.27, 6.743, 23.16], [0.107, 4.568, 19.001], [5.219, 0.449, 19.484], [8.878, 5.702, 19.242], [5.27, 2.859, 24.633], [6.965, 8.184, 20.538], [3.52, 4.155, 24.263], [1.791, 0.606, 19.304], [1.77, 2.86, 24.636], [7.021, 9.406, 24.261], [0.02, 0.376, 22.875], [7.02, 2.905, 22.679], [5.543, 4.313, 17.545], [5.272, 8.111, 24.631], [5.27, 0.051, 24.685], [1.809, 4.36, 20.882], [3.518, 2.904, 22.678], [1.718, 5.782, 19.379], [3.52, 9.406, 24.261], [4.559, 1.916, 16.135], [7.018, 4.155, 24.263], [0.012, 3.291, 20.636], [5.298, 9.525, 20.882], [5.451, 4.26, 20.426], [3.52, 0.377, 22.871], [1.834, 1.889, 17.546], [8.768, 6.741, 23.161], [0.024, 8.156, 22.675], [1.729, 9.553, 20.802], [8.758, 1.755, 21.007], [0.02, 9.403, 24.262], [1.971, 1.782, 20.973], [3.521, 5.628, 22.874], [3.493, 9.898, 18.992], [6.982, 1.36, 19.108], [1.77, 6.741, 23.159], [2.627, 10.463, 13.284], [6.224, 9.221, 18.531], [3.362, 4.493, 18.954], [8.77, 8.11, 24.632], [8.77, 0.052, 24.69], [7.112, 2.969, 20.539], [10.499, 7.067, 19.007], [3.39, 7.053, 19.076], [0.021, 2.903, 22.681], [8.994, 0.678, 18.994], [10.451, 8.48, 20.46], [3.602, 3.231, 20.619], [7.886, 3.731, 18.722], [5.271, 1.492, 23.16], [3.521, 8.155, 22.676], [1.77, 5.301, 24.686], [5.27, 5.301, 24.688], [5.069, 5.836, 19.076], [1.77, 1.491, 23.163], [8.771, 2.861, 24.636], [8.798, 7.072, 21.0], [8.74, 4.367, 20.839], [8.766, 5.301, 24.689], [7.019, 5.627, 22.873], [0.167, 9.884, 18.9], [7.024, 8.156, 22.675], [1.77, 8.11, 24.63], [7.022, 0.379, 22.873], [1.771, 0.051, 24.688], [3.448, 8.441, 20.571], [0.019, 4.155, 24.265], [2.576, 4.766, 16.587], [1.708, 7.029, 21.002], [8.531, 9.47, 20.171], [8.772, 1.493, 23.164], [0.018, 5.628, 22.875], [7.336, 3.989, 16.904], [1.902, 7.432, 16.366], [7.002, 6.596, 19.253], [3.48, 3.15, 17.227], [1.827, 6.139, 11.768], [2.338, 5.893, 15.002], [5.945, 5.582, 13.4], [0.391, 8.387, 15.787], [1.123, 8.31, 14.019], [3.481, 0.634, 14.948], [2.114, 1.966, 14.932], [1.047, 10.151, 16.015], [0.426, 1.665, 16.106], [5.284, 1.781, 21.073], [5.487, 8.618, 16.878], [8.157, 9.112, 11.461], [5.153, 6.985, 20.954], [5.312, 6.828, 17.178], [3.842, 1.969, 19.012], [8.532, 7.94, 13.795], [8.299, 5.577, 17.114], [7.226, 8.617, 16.041], [0.06, 1.854, 19.309], [8.65, 0.245, 12.461]]}, "structure_after_r2SCAN": {"cell_angstrom": [10.5, 10.5, 30.0], "elements": "O O O O O O Si O O O O O Si Si O O Si O O Si O O Si Si O O O Si O Si Si O O O O O Si O O O Si O O Si Si Si O Si Si Si Si Si O O Si Si O O O O O Si O O Si O O O O O O O Hf O Hf Hf O Hf Hf Hf O Hf O O O O O O O Hf Hf O Hf Hf O O O O Hf O O O Hf O O O O Hf O O O O O Hf O O O Hf Hf Hf O Hf O O O Hf Hf O O O O O O O O O O Hf Hf O O O Hf O Te O O Sn O Sn O Te O Te O O Sn O Te O O O O O O O O Sn", "tags": "110111010000111101000011111101010110011010100010111110011111100110000001211121212222122121212111212211212112111221112111122221221122122221211122111111111111111111111111", "positions_angstrom": [[9.123, 2.089, 11.703], [3.957, 7.111, 14.112], [5.738, 10.232, 6.422], [4.338, 5.158, 10.631], [2.786, 4.632, 13.607], [4.305, 0.611, 10.942], [6.43, 6.566, 7.651], [8.58, 4.901, 13.837], [1.25, 0.537, 7.536], [0.655, 1.933, 5.415], [3.642, 8.702, 6.861], [6.142, 5.999, 9.172], [7.497, 5.233, 12.663], [4.94, 6.542, 10.156], [10.046, 1.307, 9.187], [5.106, 0.986, 13.615], [0.728, 7.141, 8.052], [2.1, 1.509, 9.694], [9.621, 7.134, 5.505], [8.644, 1.46, 8.39], [10.139, 5.967, 7.809], [3.02, 0.403, 5.743], [3.916, 3.662, 10.801], [7.481, 8.957, 14.327], [7.869, 6.523, 11.744], [6.729, 1.386, 11.586], [10.272, 7.231, 11.872], [1.849, 4.695, 12.309], [0.461, 9.756, 5.31], [5.253, 7.091, 13.168], [0.999, 1.764, 8.572], [4.26, 2.781, 9.474], [2.16, 6.698, 7.399], [0.982, 7.39, 9.588], [7.328, 4.015, 11.601], [4.944, 6.432, 6.936], [1.363, 0.512, 5.919], [7.781, 2.458, 9.391], [6.098, 8.404, 13.71], [7.773, 0.113, 8.164], [3.698, 1.252, 9.58], [8.379, 9.39, 5.993], [7.847, 10.49, 13.988], [7.14, 9.61, 7.05], [4.124, 10.233, 6.8], [3.674, 7.267, 7.571], [9.557, 1.273, 17.029], [10.28, 2.947, 6.4], [1.182, 7.426, 11.16], [8.815, 7.757, 12.142], [1.544, 9.621, 12.973], [7.736, 2.574, 11.013], [0.32, 4.336, 12.689], [0.056, 8.493, 7.456], [9.87, 8.713, 6.003], [5.16, 1.431, 12.072], [10.197, 3.286, 15.147], [1.76, 8.881, 11.546], [4.714, 2.978, 12.026], [2.34, 3.668, 11.161], [0.467, 5.846, 14.852], [9.252, 5.818, 6.453], [8.962, 2.128, 6.938], [5.132, 7.361, 11.546], [10.177, 4.589, 14.167], [9.746, 4.379, 5.809], [3.961, 7.389, 9.166], [6.796, 8.162, 7.714], [7.65, 5.815, 6.858], [4.055, 0.388, 8.294], [0.745, 3.134, 7.716], [10.756, 10.589, 13.06], [5.623, 6.943, 23.097], [0.451, 4.742, 18.936], [5.564, 0.62, 19.439], [9.22, 5.872, 19.149], [5.622, 3.059, 24.57], [7.314, 8.36, 20.48], [3.873, 4.355, 24.2], [2.118, 0.767, 19.242], [2.123, 3.059, 24.573], [7.374, 9.606, 24.198], [0.373, 0.576, 22.812], [7.373, 3.105, 22.616], [5.887, 4.431, 17.502], [5.626, 8.311, 24.568], [5.623, 0.251, 24.622], [2.154, 4.544, 20.806], [3.871, 3.104, 22.615], [2.062, 5.961, 19.293], [3.873, 9.605, 24.198], [4.769, 2.145, 15.954], [7.371, 4.355, 24.2], [0.346, 3.485, 20.57], [5.646, 9.709, 20.838], [5.798, 4.432, 20.363], [3.873, 0.577, 22.808], [2.166, 1.998, 17.431], [9.121, 6.941, 23.098], [0.376, 8.355, 22.612], [2.068, 9.734, 20.735], [9.106, 1.953, 20.944], [0.373, 9.603, 24.199], [2.348, 1.956, 20.904], [3.874, 5.828, 22.811], [3.838, 10.073, 18.942], [7.317, 1.526, 19.058], [2.123, 6.941, 23.096], [2.894, 10.377, 13.309], [6.532, 9.376, 18.462], [3.71, 4.668, 18.893], [9.124, 8.31, 24.569], [9.123, 0.252, 24.627], [7.445, 3.152, 20.474], [10.829, 7.244, 18.933], [3.746, 7.231, 19.017], [0.374, 3.103, 22.618], [9.331, 0.86, 18.962], [10.791, 8.647, 20.398], [3.937, 3.403, 20.554], [8.253, 3.854, 18.648], [5.624, 1.692, 23.097], [3.874, 8.354, 22.613], [2.123, 5.501, 24.623], [5.623, 5.501, 24.625], [5.424, 6.007, 19.015], [2.123, 1.691, 23.1], [9.124, 3.06, 24.573], [9.15, 7.261, 20.939], [9.075, 4.562, 20.759], [9.119, 5.501, 24.626], [7.372, 5.827, 22.81], [0.495, 10.055, 18.845], [7.377, 8.356, 22.612], [2.123, 8.309, 24.567], [7.376, 0.579, 22.81], [2.124, 0.25, 24.625], [3.794, 8.621, 20.511], [0.372, 4.355, 24.202], [2.842, 4.91, 16.571], [2.048, 7.214, 20.926], [8.864, 9.651, 20.117], [9.125, 1.692, 23.101], [0.371, 5.827, 22.812], [7.664, 4.108, 16.849], [2.083, 7.544, 16.37], [7.348, 6.763, 19.206], [3.802, 3.317, 17.184], [2.046, 6.197, 11.692], [2.515, 6.019, 14.988], [6.11, 5.697, 13.383], [0.582, 8.503, 15.798], [1.24, 8.358, 14.019], [3.687, 0.751, 14.91], [2.276, 2.016, 14.743], [1.262, 10.248, 15.954], [0.699, 1.783, 16.027], [5.619, 1.961, 21.012], [5.715, 8.763, 16.858], [8.501, 9.159, 11.385], [5.5, 7.17, 20.888], [5.648, 6.967, 17.129], [4.196, 2.151, 18.923], [8.692, 8.027, 13.767], [8.593, 5.708, 17.056], [7.396, 8.81, 15.958], [0.416, 2.029, 19.261], [8.943, 0.297, 12.388]]}, "run_times": ["melt and quench of 2 cells with the learned potential PET-MAD, 64 runs (168 atoms): 2,907 to 5,144 s each on 4 vCPUs (AMD EPYC).", "r²SCAN relaxation, 128 runs (168 atoms): 144 to 926 s each on 16 vCPUs (AMD EPYC, Intel Xeon).", "HSE06 single point, 4 runs (168 atoms): 432 to 620 s each on 16 vCPUs (AMD EPYC)."]}